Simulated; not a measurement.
{"formula": "ScRhIrSi2", "space_group": "I-4m2", "property": "electron–phonon coupling and superconductivity", "method": {"name": "Harmonic phonons and their coupling to the electrons by linear response in PBEsol, with spin–orbit coupling, and then the isotropic Eliashberg equations, with an assumed μ* of 0.13, the conventional value (arXiv:cond-mat/9604124), which we take at the phonons' root mean square energy", "program": "dft", "known_error": "In our tests on 11 heavy superconductors it gave 0.4 to 3.4 times the measured transition temperatures, and typically 0.8 times."}, "notes": ["The mesh of phonons stands for a supercell 11 Å wide. The electrons' smearing of 0.4 eV, with which the phonons were calculated, can hide a weak charge-density wave. For the sums over the Fermi surface, the phonons and their coupling were interpolated onto a much denser mesh.", "A transition temperature of zero means that none was found down to 0.1 K.", "It's in PBEsol since we don't run r²SCAN's linear response with spin–orbit coupling."], "caution": "Some of these results are doubtful; see the notes after them.", "values": {"electron_phonon_coupling_lambda": 0.32, "lambda_by_the_element_that_moves": {"Sc": 0.1, "Rh": 0.06, "Ir": 0.09, "Si": 0.07}, "three_lowest_branches_share_of_lambda_percent": 32, "most_strongly_coupled_share_of_the_zone_that_gives_half_of_lambda_percent": 41, "superconducting_temperature_K": 0.0, "superconducting_temperature_at_other_mu_star_K": {"0.10": 0.19, "0.16": 0}, "superconducting_temperature_anisotropic_K": 0.0, "sommerfeld_coefficient_with_phonon_enhancement_mJ_per_K2_per_mol_of_formula_units": 6.7, "states_of_both_spins_at_fermi_level_per_eV_per_atom": 0.43, "plasma_energy_eV": 4.4, "root_mean_square_fermi_speed_1e6_m_per_s": 0.51, "coupling_weighted_logarithmic_mean_phonon_energy_meV": 20, "coupling_weighted_root_mean_square_phonon_energy_meV": 27, "lambda_times_mean_square_phonon_energy_meV2": 240, "phonon_energy_below_which_half_of_lambda_lies_meV": 18, "highest_phonon_energy_meV": 67}, "structure": {"cell": {"a": 3.987, "c": 9.75}, "sites": [["Sc", "2a", 0, 0, 0], ["Rh", "2c", 0, 0.5, 0.25], ["Ir", "2d", 0, 0.5, 0.75], ["Si", "4e", 0, 0, 0.3803]], "relaxed_in": "r²SCAN", "starting_structure": "a calculated one from the Open Quantum Materials Database"}, "ground_state": {"method": "r²SCAN", "program": "dft", "energy_above_hull_meV_per_atom": 0, "magnetic_order": "none"}, "notes_on_the_results": {"notes": ["The values aren't for the structure given, but for the one to which it relaxes again in PBEsol without spin–orbit coupling, where its volume is 1.2% smaller.", "The density of states is averaged over much less than 0.1 eV, and a mean over that range differs from it.", "With an eighth of the points on the mesh for the Fermi surface, λ comes out within 1%. The full mesh's density of states is within 3% of the converged one. The phonons' own mesh wasn't refined. At q = (0.5, 0, 0.5) in the reciprocal axes of the cell that is given, where a distortion would double the primitive cell, the phonons are merely interpolated, so an instability there could be missed."]}, "run_times": {"this_property": ["PBEsol single point, 2 runs (5 atoms): 4 s (128 k-points) and 10 s (1,125 k-points) on 4 vCPUs (Intel Xeon).", "PBEsol relaxation (5 atoms, 512 k-points, 6 steps): 13 s on 4 vCPUs (Intel Xeon).", "PBEsol+SOC DFPT electron–phonon coupling with its ground state, Boltzmann resistivity and Eliashberg equations (5 atoms, 432 k-points, 16-point q-mesh, 8,192-point fine k- and q-mesh): 96 min on 60 vCPUs (Intel Xeon).", "Together these used 96 vCPU-hours."]}}